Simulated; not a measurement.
{"formula": "Rb2OsCl5F", "space_group": "I4mm", "property": "Bader charges", "method": {"name": "r²SCAN+rVV10, with Bader's analysis of the density", "program": "our DFT code", "known_error": "In our tests on over 100 crystals, our DFT code's and VASP's mean charges of an element differed by 0.01 e in the median, and by about 0.3 e at most, in perchlorates, where our DFT code's match a calculation with all the electrons."}, "notes": ["Sites are numbered by element in the order of the structure's list, and are given only where an element's atoms differ by 0.05 e or more.", "A Bader charge is not an oxidation state: in a salt it's usually smaller, and in an alloy it also counts how the atoms share the space.", "Our own script averages the atoms' charges, and gives any maximum of the density on a bond between two like atoms of a non-metal or metalloid to those atoms.", "The values leave out spin–orbit coupling.", "The remaining notes are on the crystal's structure and ground state.", "Without a U, the gap in r²SCAN+rVV10 of a compound with moments on an open d shell can be several times too narrow.", "With spin–orbit coupling a gap in r²SCAN+rVV10 is usually too narrow, so it needn't be nearer the real one than the gap without.", "The magnetic orders were compared without spin–orbit coupling, which is strong on Os, and can change which is lowest.", "r²SCAN+rVV10 can choose the wrong magnetic order, or give one to a crystal that really has none."], "caution": "The crystal's structure or ground state is in some doubt; see the notes after the results.", "structure": {"cell": {"a": 7.049, "c": 9.303}, "sites": [["Rb", "4b", 0, 0.5, 0], ["Os", "2a", 0, 0, 0.246], ["Cl", "2a", 0, 0, 0.0001], ["Cl", "8c", 0.2363, 0.2363, 0.2504], ["F", "2a", 0, 0, 0.4521]], "relaxed_in": "r²SCAN+rVV10", "starting_structure": "a calculated one from the Alexandria database"}, "values": {"mean_charges_e": {"Rb": 0.88, "Os": 1.67, "Cl": -0.56, "F": -0.64}, "charges_of_unlike_sites_e": {"Cl1": -0.51, "Cl2": -0.57}, "mean_basin_volumes_Å3": {"Rb": 26.8, "Os": 13.3, "Cl": 29.0, "F": 18.1}}, "ground_state": {"method": "r²SCAN+rVV10", "program": "our DFT code", "energy_above_hull_meV_per_atom": 7, "magnetic_order": "antiferromagnetic"}, "notes_on_the_results": {"notes": ["The remaining notes are on the crystal's structure and ground state.", "By the formula's charges, its Os has four 5d electrons, and in an octahedron spin–orbit coupling usually leaves such an ion with no moment (J = 0). So the real crystal may well have no moments on Os, and no order of them. In our tests K₂OsBr₆ and Ba₂YIrO₆ kept their moments even with the coupling, though both are really non-magnetic (Warzanowski et al., doi:10.1103/PhysRevB.108.125120, 2023; and Hammerath et al., arXiv:1707.06027, 2017)."]}, "run_times": {"this_property": ["Our DFT code, r²SCAN+rVV10 single point with Bader charges (18 atoms, 96 k-points, spin-polarised): 45 s on 16 vCPUs (Intel Xeon)."]}}